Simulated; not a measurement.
{"formula": "C5H7N3O2S", "space_group": "P2_1/c", "property": "spin–orbit splittings at the band edges", "method": {"name": "r²SCAN with spin–orbit coupling", "program": "dft", "known_error": "In our tests on 11 semiconductors with no atom heavier than tellurium, r²SCAN's split-off energies were typically 5% under the measured ones (in Carrier and Wei, arXiv:cond-mat/0403409), while its gaps are usually too narrow, and its spin splittings have had only one test against measurement (Sakano et al., arXiv:1205.3005)."}, "notes": ["The bands, and so the gap, were made self-consistent with spin–orbit coupling, with no atom moved.", "The crystal has an inversion, which with time reversal keeps every level twofold, so no band's spins are split.", "The remaining notes are on the crystal's structure and ground state.", "In a crystal of molecules, the gap in r²SCAN+rVV10 was typically 35 to 45% narrower than by G₀W₀ in our tests."], "values": {"r²SCAN_gap_without_the_coupling_eV": 3.82, "r²SCAN_gap_with_the_coupling_eV": 3.82, "valence_top_at": "Γ", "conduction_bottom_at": "Γ", "valence_spin_splitting_meV": 0, "valence_spin_splitting_coefficient_α_eV_Å": 0, "conduction_spin_splitting_meV": 0, "conduction_spin_splitting_coefficient_α_eV_Å": 0}, "structure": {"cell": {"a": 5.137, "b": 8.934, "c": 15.578, "beta": 100.07}, "sites": [["C", "4e", -0.0052, 0.1589, 0.1923], ["C", "4e", 0.1306, 0.7384, 0.5999], ["C", "4e", 0.1606, 0.611, 0.2383], ["C", "4e", 0.1755, 0.0861, 0.3968], ["C", "4e", 0.3588, 0.6392, 0.6278], ["H", "4e", 0.0416, 0.6512, 0.4325], ["H", "4e", 0.1813, 0.4891, 0.24], ["H", "4e", 0.3263, 0.5698, 0.6827], ["H", "4e", 0.346, 0.1282, 0.5281], ["H", "4e", 0.3588, 0.6589, 0.254], ["H", "4e", 0.3889, 0.5676, 0.5739], ["H", "4e", 0.5376, 0.704, 0.6507], ["O", "4e", 0.1172, 0.6028, 0.3836], ["O", "4e", 0.1926, 0.236, 0.2045], ["N", "4e", 0.0185, 0.2376, 0.9773], ["N", "4e", 0.0414, 0.6553, 0.1513], ["N", "4e", 0.2044, 0.1544, 0.4745], ["S", "4e", 0.3615, 0.5477, 0.8626]], "relaxed_in": "r²SCAN+rVV10", "starting_structure": "a measured one from the Crystallography Open Database"}, "ground_state": {"method": "r²SCAN+rVV10", "program": "dft", "energy_above_hull_meV_per_atom": 177, "magnetic_order": "none"}, "notes_on_the_results": {"notes": ["Without the coupling, neither edge is a threefold level that lies clear of the other bands, so no split-off energy is given.", "The remaining notes are on the crystal's structure and ground state.", "Its volume ends 7% smaller than in the measured structure from which it began. The calculation leaves out thermal and zero-point expansion."]}, "run_times": {"this_property": ["r²SCAN single point, 2 runs (72 atoms): 6 s (16 k-points) and 37 s (60 k-points) on 16 vCPUs.", "r²SCAN single point with band energies, 2 runs (72 atoms, 16 k-points): 7 s (bands at 5 k-points) and 15 s (bands at 44 k-points) on 16 vCPUs (AMD EPYC).", "r²SCAN+SOC single point with band energies (72 atoms, 16 k-points, with a search for the band edges over many further k-points): 19 s on 16 vCPUs (AMD EPYC).", "Together these used 22 vCPU-minutes."]}}